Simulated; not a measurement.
{"formula": "ZrO2", "space_group": "P2_1/c", "property": "point defect", "of": {"defect": "S on O's site", "site": ["O", "4e", 0.4313, 0.1674, 0.6551]}, "method": {"name": "DD-RSH-CAM supercell at one k-point, with the atoms relaxed from where r²SCAN left them after a search in PBEsol, and corrected for its size, with r²SCAN's changes of energy in a larger supercell of 144 atoms", "program": "VASP 6.6.1, with our DFT code for the band gap and the permittivities, and pydefect 0.10.1 for the correction", "known_error": "This sort of defect wasn't checked systematically, but donors' levels deeper than 0.1 eV were 0.4 eV from measured ones on average, and anion vacancies' 0.2 eV; those tests had no larger supercell and no relaxation in the hybrid."}, "notes": ["No charge more positive than +4 was calculated, though it may reach one, so a level may be missing. An electron that might trap itself beside it wasn't sought. Only the nearest neighbours are listed, so longer bonds may be left out. An element's sites are numbered in the order in which the structure lists them.", "The remaining notes are on the crystal's structure and ground state.", "The gap in r²SCAN is typically 20 to 30% too narrow, by our tests."], "values": {"host_band_gap_eV": 6.27, "stable_charges": [4, 2, 0, -2], "further_charges_may_be_stable": true, "transition_levels": [{"charges": "+4/+2", "above_valence_band_eV": 2.3, "below_conduction_band_eV": 3.98}, {"charges": "+2/0", "above_valence_band_eV": 2.86, "below_conduction_band_eV": 3.42}, {"charges": "0/-2", "above_valence_band_eV": 5.89, "below_conduction_band_eV": 0.38}]}, "structure": {"cell": {"a": 5.154, "b": 5.225, "c": 5.332, "beta": 99.41}, "sites": [["Zr", "4e", 0.2239, 0.0422, 0.2903], ["O", "4e", 0.0503, 0.7427, 0.5222], ["O", "4e", 0.4313, 0.1674, 0.6551]], "relaxed_in": "r²SCAN", "starting_structure": "a measured one from the Crystallography Open Database"}, "ground_state": {"method": "r²SCAN", "program": "our DFT code", "energy_above_hull_meV_per_atom": 0, "magnetic_order": "none"}, "notes_on_the_results": {"notes": ["Charges from +4 to −2 were calculated, in a supercell of 72 atoms whose images lie 9.6 Å apart. There, at one mean-value k-point, away from Γ, VASP relaxed 92 defect structures with PBEsol, and then, with r²SCAN, the best at each charge that the defect held. A relaxation stops, often at its first step in the second functional, once it is predicted to gain under 4 meV more in the first or 8 meV in the second, and that gain is counted. One that runs out of steps may have up to 50 meV left. The size correction (after Kumagai and Oba) uses a static permittivity of 17 to 23 by axis. Each of two sites of O had its own search through the charges. The numbers here are for the site O2, on which the defect costs least in r²SCAN, to within 0.1 eV, in mid-gap.", "VASP then relaxed the perfect cell and seven of the defect's structures in DD-RSH-CAM, on the same lattice. The perfect cell's atoms moved by up to 0.05 Å, which gained 0.12 eV, and the defect's structures were given the same moves beforehand. The valence-band top is the perfect cell's highest level, moved by r²SCAN's step from its k-point to the true top. The gap of 6.27 eV is DD-RSH-CAM's by our DFT code on r²SCAN's structure, plus the 0.11 eV by which relaxing widened it at the cell's k-point. DD-RSH-CAM's share of exact exchange falls from 100% at short range to 21% at long range, which is the inverse of the crystal's electronic permittivity, and is half way between at 0.3 Å. Where a band edge is made of d levels whose shell isn't full, DD-RSH-CAM's gap can be far too wide: by 1 to 3 eV in the monoxides from MnO to NiO (Liu et al., 2020, J. Phys.: Condens. Matter 32, 015502). In our tests it is 0.7 eV too wide in TiO₂, whose shell is empty, and in LiCoO₂, whose cobalt has no moment, it is 6.5 eV where HSE06 gives 4.2.", "With r²SCAN, VASP also relaxed the states that are stable or nearly so in a larger supercell, of 144 atoms whose images lie 12.5 Å apart, and corrected them likewise. That changed their energies by +0.12 eV at +4, +0.03 eV at +3, +0.07 eV at +2, +0.04 eV at +1, 0.00 eV at 0, +0.06 eV at −1 and +0.05 eV at −2. DD-RSH-CAM wasn't run in that cell, and its energies at those charges are given the same changes.", "As the Fermi level rises through the gap, the defect's charge goes from +4 to +2, then 0, then −2. (+4/+2) lies 2.30 eV above the valence-band top and 3.98 eV below the conduction-band bottom. It takes more than one electron at once (negative U), and there the charge +3 lies 0.57 eV higher. (+2/0) lies 2.86 eV above the valence-band top and 3.42 eV below the conduction-band bottom. It takes more than one electron at once (negative U), and there the charge +1 lies 0.60 eV higher. (0/−2) lies 5.89 eV above the valence-band top and 0.38 eV below the conduction-band bottom. It takes more than one electron at once, but there the charge −1 lies 0.07 eV higher, so near that a negative U isn't shown.", "Counting from the valence-band top, the study from r²SCAN's energies, in HSE06's gap of 5.2 eV, has (+4/+2) at 1.49 eV; (+2/0) at 2.04 eV; (0/−2) at 5.16 eV. That puts (+4/+2) 3.72 eV, (+2/0) 3.17 eV and (0/−2) 0.05 eV below HSE06's conduction-band bottom.", "At a charge of 0, it has 3 Zr at 2.39 to 2.57 Å and 5 O at 2.69 to 2.85 Å, where O had 3 Zr at 2.05 to 2.14 Å and 5 O at 2.53 to 3.00 Å, and lies 0.8 Å off the site. At a charge of −2, it has 4 Zr at 2.40 to 2.66 Å and 4 O at 2.58 to 2.84 Å, where O had 3 Zr at 2.05 to 2.14 Å and 2 O at 2.87 to 2.97 Å, and lies 1.1 Å off the site. At a charge of +2, it has 1 O at 1.66 Å, where O had 3 Zr at 2.05 to 2.14 Å, and lies 1.4 Å off the site. At a charge of +4, it has 2 O at 1.55 Å, where O had 3 Zr at 2.05 to 2.14 Å, and lies 1.0 Å off the site, and one O atom has moved 1.0 Å towards the defect's site.", "The defect's own relaxation in DD-RSH-CAM gained 0.17 eV at +4, 0.18 eV at +3, 0.06 eV at +2, 0.06 eV at +1, 0.03 eV at 0, 0.05 eV at −1 and 0.05 eV at −2.", "The following capture's numbers are only for information, and aren't settled, since one of its two states isn't counted as stable. At a charge of −2 the defect can capture a hole from the valence-band top, which frees 5.82 eV. The atoms then move, by 1.8 amu^½ Å in mass-weighted distance, and give 0.67 eV to phonons, so the emission peaks at 5.15 eV. Of that relaxation, 0.29 eV is the correction for the cell's size, mostly for the ions' polarisation beyond it. The motion and its forces are only those within the cell. By the forces that set off that motion, the phonons' mean energy is 58 meV, and so the Huang–Rhys factor is 12. That makes the band 0.46 eV wide at half its height in the cold, and 0.52 eV at 300 K. The two states' parabolas cross 9.9 eV up, which is the classical barrier to capture without light. Any error in DD-RSH-CAM's gap passes into these energies. This capture is at the level (−1/−2), 5.82 eV above the valence-band top and 0.45 eV below the conduction-band bottom. That isn't among the levels above, since the state at a charge of −1 misses being stable by 0.07 eV where it comes nearest. In that state, with one unpaired electron and 40% of the atoms' spin on one Zr, it has 4 Zr at 2.38 to 2.73 Å and 5 O at 2.62 to 2.91 Å, where O had 3 Zr at 2.05 to 2.14 Å and 4 O at 2.57 to 2.97 Å, and lies 1.0 Å off the site.", "The levels on the other site are only for information, and are from r²SCAN's energies in the first supercell, counted from HSE06's valence-band top. On O1 it costs 0.47 eV more in mid-gap, and has (+4/0) at 1.96 eV."]}, "run_times": {"this_property": ["Our DFT code, r²SCAN DFPT permittivity and Born charges with their ground state (12 atoms, 72 k-points, further k-points of its own for the field's response): 9 s on 16 vCPUs (Intel Xeon).", "Our DFT code, RPA@r²SCAN dielectric matrix at one q-point with its ground state (12 atoms, 4 k-points, 1,272 empty bands, 150 eV screening cutoff): 15 s on 16 vCPUs (AMD EPYC).", "Our DFT code, DD-RSH-CAM single point (12 atoms, 40 k-points): 30 s on 16 vCPUs (Intel Xeon).", "Our DFT code, DD-RSH-CAM's screened stand-in single point with band energies (12 atoms, 40 k-points, bands at 5 k-points): 45 s on 16 vCPUs (AMD EPYC).", "Our DFT code, r²SCAN single point (12 atoms, 72 k-points): 8 s on 4 vCPUs (AMD EPYC).", "Our DFT code, HSE06 single point with band energies (12 atoms, 40 k-points, bands at 5 k-points): 29 s on 16 vCPUs (AMD EPYC).", "Our DFT code, r²SCAN single point with band energies (12 atoms, 126 k-points, bands at 4 k-points): 7 s on 4 vCPUs (AMD EPYC).", "Our DFT code, r²SCAN DFPT Γ-point phonons, permittivity and Born charges with their ground state (12 atoms, 72 k-points, further k-points of its own for the field's response): 28 s on 16 vCPUs (Intel Xeon).", "pydefect, finite-size charge corrections, 113 runs: 2 to 4 s each on 4 vCPUs, summing to 4.3 min.", "Its runs, timed or not, include those on the perfect crystal, and the semilocal search for the defect's structures."]}}